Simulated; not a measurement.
{"formula": "YMgSb", "space_group": "I4/mmm", "property": "optical response and colour of a metal", "method": {"name": "r²SCAN+rVV10", "program": "dft", "known_error": "In our tests on 21 metals, its reflectance near 633 nm missed the measured one by 4 percentage points in the median, but by 19 to 28 in copper, TiN and AuAl₂, and in an earlier test by 38 in VN."}, "notes": ["The spectrum is that of independent particles, without local fields or spin–orbit coupling. The free electrons' damping isn't calculated, but taken as 0.1 eV. The transitions between bands are smeared by 0.1 eV, and their lifetimes, which would smooth peaks and dips, are left out.", "A reflectance is a flat surface's at normal incidence, and the colour is that of its mirror reflection in daylight. They and ε are means over polarisations. The film is free-standing and has that mean ε, and the sunlight is AM1.5G. The sphere is far smaller than the wavelength, and a value for a range is a mean over photon energy. The dip is the lowest clear local minimum from 390 to 750 nm, and its place is only rough.", "The lowest plasmon is taken as the first energy at which ε₁ rises through zero with an ε₂ under 2, or under 5 if that zero is sharp. The strongest peak of energy loss can lie far higher. Over 8 eV ε₁ often grazes zero, so the plasmon can be many eV wide, and another zero could have counted. Its energy hasn't been tested against measurement."], "values": {"unscreened_plasma_energy_of_free_electrons_eV": 3.73, "least_unscreened_plasma_energy_over_polarisations_eV": 1.8, "polarisation_of_plasmon_and_onset": "across c", "lowest_plasmon_eV": 14.29, "interband_onset_eV": null, "reflectance_percent": {"450 nm": 42, "550 nm": 38, "633 nm": 36, "650 nm": 36}, "permittivity_at_633_nm": {"ε1": 4.8, "ε2": 11}, "dip_in_reflectance": {"wavelength_nm": 600, "reflectance_percent": 35}, "interband_ε2": {"0.5 eV": 21, "0.75 eV": 25, "1 eV": 16, "1.25 eV": 13, "1.5 eV": 13, "2 eV": 11, "3 eV": 13, "5 eV": 12}, "colour_CIELAB": {"L*": 68, "a*": -2, "b*": -5, "C*": 5}, "sunlight_absorbed_by_an_opaque_piece_percent": 52, "daylight_through_a_10_nm_film_percent": 36, "width_of_hyperbolic_range_eV": 0.12, "absorption_of_a_small_sphere_in_water_um2_per_um3": {"400 to 700 nm": 13, "700 to 1350 nm": 10}, "mean_interband_ε2_from_800_to_2500_nm": 17}, "structure": {"cell": {"a": 4.35, "c": 15.698}, "sites": [["Y", "4e", 0, 0, 0.1702], ["Mg", "4c", 0, 0.5, 0], ["Sb", "4e", 0, 0, 0.3649]], "relaxed_in": "r²SCAN+rVV10", "starting_structure": "a calculated one, made by putting other elements into a structure from the Materials Project or the Crystallography Open Database and relaxing it with the learned potential PET-OMat"}, "ground_state": {"method": "r²SCAN+rVV10", "program": "dft", "energy_above_hull_meV_per_atom": 62, "magnetic_order": "none"}, "notes_on_the_results": {"notes": ["The free electrons' plasma energy is 3.73 eV (4.4 across c and 1.8 along c). The plasmon is given for light polarised across c, where the crystal conducts best. That polarisation's ε₁ first rises through zero at 1.61 eV, but with an ε₂ of 7.3 that is too damped to count as a plasmon. The lowest zero that is sharp, or has little loss, is the plasmon at 14.29 eV.", "Up to 8 eV, the mean ε₂ of the transitions between bands has a local peak of 14 at 4.5 eV. For light polarised across c, the ε₂ of the transitions between bands is already over 1 at 0.3 eV, the lowest energy that is looked at, so no onset is given. A clear window, in which it stays under 1 just above the plasmon, is looked for only where the plasmon lies under 5 eV.", "At 633 nm, by axis, ε is 4.5 + 6.5i across c and 5.4 + 20i along c. Depending on the polarisation, it reflects 28% across c and 50% along c, a contrast of 22 points.", "Between 0.5 and 5 eV, a small sphere of it in water absorbs with its most prominent peak at 1.60 eV, where its cross-section for each volume is 14 μm² per μm³ and ε is −0.08 + 7.3i for the polarisation that absorbs most. By 5 eV that cross-section has risen further, to 45. The sphere's plasmon needs ε₁ near −3.5 and a small ε₂.", "From 0.46 eV to 0.58 eV the crystal is hyperbolic: ε₁ is negative for one polarisation and positive for another, and in both larger in size than ε₂. The loss matters least at 0.52 eV, where ε is −47 + 38i across c and 21 + 16i along c. Its lower end is set by the positive ε₁, and just beyond it ε is 17 + 17i along c. Its upper end is set by the negative ε₁, and just beyond it ε is −34 + 35i across c."]}, "run_times": {"this_property": ["r²SCAN+rVV10 single point with independent-particle optics (6 atoms, 400 k-points, 200-point k-mesh for the optics, 89 bands, k·p interpolation between the k-points): 35 s on 4 vCPUs (AMD EPYC)."]}}